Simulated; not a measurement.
{"formula": "ScZr2Ga2", "space_group": "P4/mbm", "property": "magnetic ground state among collinear orders", "method": {"name": "r²SCAN", "program": "dft", "known_error": "On metals with no moment on V to Ni or in an f shell in our tests, it told rightly whether a magnet has a net moment or is an antiferromagnet in 4 of 7, gave moments to 7 of 18 that have no magnetic order, and made weak magnets' moments several times too large. Its competing phases and elements may have used any of our builds. Put on one zero, their energies agreed within 0.13 meV per atom in nine of ten, but about one magnetic run in fifty ended in another state."}, "notes": ["The moments are spins alone, and a site's is that within a sphere whose radius is about 0.4 of its atom's shortest bond.", "The polarisation is averaged over about 0.1 eV."], "caution": "Some of these results are doubtful; see the notes after them.", "structure": {"cell": {"a": 7.249, "c": 3.811}, "sites": [["Sc", "2a", 0, 0, 0], ["Zr", "4h", 0.175, 0.675, 0.5], ["Ga", "4g", 0.3764, 0.8764, 0]], "relaxed_in": "r²SCAN", "starting_structure": "a calculated one from the Alexandria database"}, "values": {"magnetic_order": "ferromagnetic", "kind_of_order_is_decided_in_this_method": true, "net_moment_μB_per_formula_unit": 1.04, "magnetisation_T": 0.12, "site_moments_μB": {"Sc": 0.24, "Zr": 0.17}, "spin_polarisation_at_fermi_level_percent": 48, "list_of_orders": [{"order": "parallel spins", "energy_meV_per_magnetic_atom": 0}, {"order": "spins opposed in all of the Zr–Zr pairs at 3.78 Å (no moment on Sc)", "energy_meV_per_magnetic_atom": 4.7}, {"order": "no moments", "energy_meV_per_magnetic_atom": 7.1}]}, "ground_state": {"method": "r²SCAN", "program": "dft", "energy_above_hull_meV_per_atom": 9}, "notes_on_the_results": {"notes": ["By their coarse meshes of k-points, the list's energies can be several meV off.", "DFT often gives a metal weak moments that the real one lacks, so this one's may not be real.", "This is the lowest state found from 19 collinear starts. The list's distances and energies, per Sc or Zr atom, are from rougher runs with fewer k-points, on the structure relaxed from parallel spins. With the two compared states relaxed and with the full k-points, the best other state lies 5.3 meV per Sc or Zr atom higher."]}}